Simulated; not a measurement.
{"formula": "La2HfO5", "space_group": "Pnma", "property": "electronic permittivity and Born charges", "method": {"name": "HSE06 perturbation theory, with the ions held, on the structure from r²SCAN", "program": "dft", "known_error": "In our tests of HSE06 on 19 crystals without moments, the electronic permittivity was typically 2% from the measured one, and at worst 35% too low."}, "notes": ["The indices and the reflectance, at normal incidence, hold well below the gap and above the vibrations, and the polarisability is by Clausius and Mossotti's relation. A single permittivity is a mean over directions, and the single index and the reflectance follow from the mean electronic permittivity. The principal indices are listed lowest first, and the birefringence is their spread.", "Tensors have x along a and y in the plane of a and b, and a Born tensor is that of the atom at its site's listed position, with a row for each direction of the field. An element's sites are numbered in the structure's order.", "The structure's stability wasn't tested in HSE06.", "The values leave out spin–orbit coupling.", "The remaining notes are on the crystal's structure and ground state.", "The gap in r²SCAN is typically 20 to 30% too narrow, by our tests."], "values": {"electronic_permittivity": 3.67, "refractive_index": 1.92, "principal_refractive_indices": [1.907, 1.91, 1.932], "birefringence": 0.025, "reflectance_below_the_gap": 0.099, "electronic_polarisability_Å3_per_formula_unit": 14.8, "electronic_permittivity_tensor": [[3.65, 0, 0], [0, 3.73, 0], [0, 0, 3.64]], "born_charges_e": [{"site": "La1", "mean": 4.11, "tensor": [[4.2, 0, -0.25], [0, 4.18, 0], [-0.48, 0, 3.96]]}, {"site": "La2", "mean": 3.94, "tensor": [[3.99, 0, 0.32], [0, 4.17, 0], [0.17, 0, 3.67]]}, {"site": "Hf", "mean": 4.29, "tensor": [[3.65, 0, 0.32], [0, 4.71, 0], [0.47, 0, 4.5]]}, {"site": "O1", "mean": -2.31, "tensor": [[-3.37, 0, -0.73], [0, -2.11, 0], [-0.78, 0, -1.44]]}, {"site": "O2", "mean": -2.56, "tensor": [[-2.02, 0, -0.02], [0, -2.31, 0], [-0.08, 0, -3.34]]}, {"site": "O3", "mean": -2.4, "tensor": [[-1.62, 0, 0.03], [0, -3.65, 0], [0.12, 0, -1.91]]}, {"site": "O4", "mean": -2.5, "tensor": [[-2.25, 0, 0.15], [0, -2.46, 0], [0.21, 0, -2.8]]}, {"site": "O5", "mean": -2.58, "tensor": [[-2.57, 0, -0.16], [0, -2.54, 0], [-0.31, 0, -2.64]]}]}, "structure": {"cell": {"a": 11.179, "b": 3.945, "c": 11.897}, "sites": [["La", "4c", 0.1101, 0.25, 0.2212], ["La", "4c", 0.1324, 0.25, 0.5629], ["Hf", "4c", 0.179, 0.25, 0.8821], ["O", "4c", 0.0118, 0.25, 0.8403], ["O", "4c", 0.2304, 0.25, 0.046], ["O", "4c", 0.2642, 0.25, 0.3857], ["O", "4c", 0.2632, 0.25, 0.7327], ["O", "4c", 0.4966, 0.25, 0.1023]], "relaxed_in": "r²SCAN", "starting_structure": "a calculated one from the Materials Project"}, "ground_state": {"method": "r²SCAN", "program": "dft", "energy_above_hull_meV_per_atom": 30, "magnetic_order": "none"}, "run_times": {"this_property": ["HSE06 single point (32 atoms, 6 k-points): 23 s on 16 vCPUs (AMD EPYC).", "HSE06 DFPT permittivity and Born charges with their ground state (32 atoms, 6 k-points): 16 min on 16 vCPUs (AMD EPYC).", "Together these used 4.2 vCPU-hours."]}}